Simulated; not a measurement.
{"formula": "UFe2P2", "space_group": "I4/mmm", "property": "magnetic ground state among collinear orders", "method": {"name": "r²SCAN", "program": "dft", "known_error": "On compounds of Ce, Yb and the actinides in our tests, it told rightly whether a magnet has a net moment or is an antiferromagnet in 29 of 41, and gave moments to 30 of 43 that have no magnetic order."}, "notes": ["The moments are spins alone, and a site's is that within a sphere whose radius is about 0.4 of its atom's shortest bond.", "The values with spin–orbit coupling rest on a further run, with no atom moved and the spins started along c. All the others leave it out.", "Moments that are too large can reverse the polarisation's sign, as they do in iron.", "A partly filled 5f shell has several states in r²SCAN, and a calculation can end in one that is up to 0.1 eV per atom above the lowest, with another gap and another ranking of the magnetic orders. In our tests, r²SCAN's volumes for metals with moments on uranium ran from 4% too small to 7% too large.", "The moments on uranium are the spins alone, without the orbital moment, which opposes the spin and is usually as large or larger. The real moments on uranium, and their order, may be quite different, and in many such metals they vanish.", "In our tests r²SCAN made most magnetic metals' net moments too large, a few by over half. A weak moment can be several times too large, and even a large one may not be real.", "DFT can miss strong correlation in the 5f bands of uranium, so the real states at the Fermi level may be quite different.", "In square sheets of Fe in tetrahedra, r²SCAN gives moments that are too large, and often a gap. Real crystals with such sheets are mostly metals, with smaller moments or, as in FeSe and LiFeAs, no magnetic order."], "caution": "Some of these results are doubtful; see the notes after them.", "values": {"magnetic_order": "ferrimagnetic", "kind_of_order_is_decided_in_this_method": true, "net_moment_μB_per_formula_unit": 1.12, "magnetisation_T": 0.18, "site_moments_μB": {"U": -2.14, "Fe": 1.86}, "spin_polarisation_at_fermi_level_percent": -46, "with_spin_orbit": {"sizes_of_spin_moments_μB": {"U": 1.97, "Fe": 1.78}, "net_spin_moment_μB_per_formula_unit": 1.14}, "without_it_on_the_same_k_points": {"sizes_of_spin_moments_μB": {"U": 2.16, "Fe": 1.81}, "net_spin_moment_μB_per_formula_unit": 0.98}, "list_of_orders": [{"order": "the ground state's order (spins opposed in none of the Fe–Fe pairs at 2.79 Å, all of the Fe–U pairs at 3.02 Å and none of the Fe–Fe pairs at 4.57 Å)", "energy_meV_per_magnetic_atom": 0}, {"order": "spins opposed in half of the Fe–Fe pairs at 2.79 Å, half of the Fe–U pairs at 3.02 Å and all of the Fe–Fe pairs at 4.57 Å (1.4 μB on Fe)", "energy_meV_per_magnetic_atom": 35}, {"order": "spins opposed in half of the Fe–Fe pairs at 2.79 Å, 3/4 of the Fe–U pairs at 3.02 Å and half of the Fe–Fe pairs at 4.57 Å (1.5 μB on Fe)", "energy_meV_per_magnetic_atom": 38}, {"order": "spins opposed in all of the Fe–Fe pairs at 2.79 Å, half of the Fe–U pairs at 3.02 Å and none of the Fe–Fe pairs at 4.57 Å (1.1 μB on Fe)", "energy_meV_per_magnetic_atom": 66}]}, "structure": {"cell": {"a": 3.948, "c": 9.141}, "sites": [["U", "2a", 0, 0, 0], ["Fe", "4d", 0, 0.5, 0.25], ["P", "4e", 0, 0, 0.3714]], "relaxed_in": "r²SCAN", "starting_structure": "a calculated one from the Materials Project"}, "ground_state": {"method": "r²SCAN", "program": "dft", "energy_above_hull_meV_per_atom": 0}, "notes_on_the_results": {"notes": ["By their coarse meshes of k-points, the list's energies can be several meV off.", "The polarisation is averaged over about 0.1 eV, and is negative since it favours the minority spin.", "Spins are parallel out to 2.79 Å, and opposed in all of the Fe–U pairs at 3.02 Å and in none of the Fe–Fe pairs at 3.95 Å.", "This is the lowest state found from 15 collinear starts. The list's distances and energies, per U or Fe atom, are from rougher runs with fewer k-points, on the structure relaxed from parallel spins. Some spins of a parallel start turned over by themselves, so there is no relaxed parallel state to compare with. The list leaves out further states, from +53 up."]}}